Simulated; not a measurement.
{"formula": "Sc2GeO5", "space_group": "C2/c", "property": "band gap under pressure", "method": {"name": "r²SCAN, from cells of slightly less and more volume with the shape and atoms relaxed, at 0 K", "program": "dft", "known_error": "In our tests of r²SCAN on nine mostly stiff crystals without moments, the gap's dE/d ln V was on average 1.0 eV from the measured one and its dE/dP 7 meV per GPa, though a soft crystal's error per GPa can be many times that."}, "notes": ["The remaining notes are on the crystal's structure and ground state.", "A crystal with this formula and space group has been made, but this one began from another, predicted structure, and needn't have the same arrangement of atoms.", "The gap in r²SCAN is typically 20 to 30% too narrow, by our tests."], "caution": "Some of these results are doubtful; see the notes after them.", "values": {"gap_slope_with_pressure_meV_per_GPa": null, "gap_slope_with_log_volume_eV": null, "least_direct_gap_slope_with_log_volume_eV": null, "hydrostatic_bulk_modulus_GPa": 125}, "structure": {"cell": {"a": 13.959, "b": 6.533, "c": 10.139, "beta": 120.41}, "sites": [["Sc", "8f", 0.0476, 0.2521, -0.0041], ["Sc", "8f", 0.1384, 0.3808, 0.3477], ["Ge", "8f", 0.1824, 0.1022, 0.8117], ["O", "8f", 0.0108, 0.4025, 0.3894], ["O", "8f", 0.0748, 0.0344, 0.6302], ["O", "8f", 0.131, 0.3058, 0.8701], ["O", "8f", 0.1981, 0.3346, 0.1933], ["O", "8f", 0.2028, 0.0902, 0.4412]], "relaxed_in": "r²SCAN", "starting_structure": "a calculated one from the Alexandria database"}, "ground_state": {"method": "r²SCAN", "program": "dft", "energy_above_hull_meV_per_atom": 44, "band_gap_eV": 5.04, "magnetic_order": "none"}, "notes_on_the_results": {"notes": ["With 2% less and more volume (steps of 0.02 in ln V), and the shape and atoms relaxed, the pressure changes by +2.54 and −2.45 GPa, which is a bulk modulus of 125 GPa. Each 1% of volume changes a by 0.13%, b by 0.38% and c by 0.41%, and the angles too.", "The r²SCAN gap changes by +79 meV when squeezed and by −88 meV when stretched. Those make no single slope. The squeezed side alone gives a dE/d ln V of −3.95 eV and the stretched side −4.40, and neither counts as a result.", "The least direct gap changes by +77 meV when squeezed and by −86 meV when stretched. Those make no single slope. The squeezed side alone gives a dE/d ln V of −3.85 eV and the stretched side −4.28, and neither counts as a result.", "The remaining notes are on the crystal's structure and ground state.", "The crystal lies 44 meV per atom above another structure of this formula, one from the Materials Project in space group C2/c too but with its atoms arranged differently."]}, "run_times": {"this_property": ["r²SCAN relaxation in a fixed cell, 9 runs (32 atoms, 108 k-points): from 29 s (3 steps) to 47 s (5 steps) on 16 vCPUs (AMD EPYC), summing to 5.5 min.", "r²SCAN single point with band energies, 3 runs (32 atoms, 30 k-points, bands at 49 k-points): 14 to 20 s each on 16 vCPUs, summing to 48 s.", "Together these used 1.7 vCPU-hours."]}}